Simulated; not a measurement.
{"formula": "Ca10AlTi8TaSi10O50", "space_group": "P-1", "property": "orbital make-up of the electronic states", "method": {"name": "r²SCAN, with Löwdin's projections of the states", "program": "our DFT code", "known_error": "In our tests on 61 crystals, our DFT code and VASP agreed within 0.05 eV on a centre and 1 point on a share nine times in ten, but another choice of orbitals often changes a share by 10 to 60% of itself, and typically moves a centre by 0.1 eV, or by 0.3 for an early metal's d and 0.7 for a metal's p."}, "notes": ["Our DFT code projects the states on free atoms' orbitals, made orthogonal by Löwdin's method, and our own script averages over energy, so counts and shares are approximate.", "A shell's centre is the mean energy of the middle 80% of its filled states, over all its element's atoms, and its marks are the means around their 10% and 90% points. Its count includes its share of the bonds, so a formally empty shell has one too.", "What a shell has below the lowest energy that is counted, as in the 2s bands of N, O and F, is left out, so its count can be short.", "Energies are from the valence-band top, and states are counted down to −12 eV. A shell may have gaps between its marks, so its centre is a mean and needn't be a level. Weight in a distant band can pull a mark far out, and the centre too.", "The shares of the highest filled and the lowest empty state are means over any states that are degenerate with them. Those within 0.3 eV can differ, since a flatter band nearby can outweigh that state.", "The rest of the states lies in shells that aren't named, such as most elements' outer s, or in no orbital, as between the atoms. Most metals' empty p shells aren't projected on, so their neighbours' counts and shares take in part of that weight.", "The empty d shell of Ca is projected on for the shares, and not for the counts.", "The d shell of Ca is wide enough to take in part of the neighbours' states, so its weight in the filled states can be too high.", "These states are calculated without spin–orbit coupling, which would split Ta 5d.", "The remaining notes are on the crystal's structure and ground state.", "In a wide-gap oxide of Ti, V, Nb, Ta, Mo or W, the gap in r²SCAN is typically 0 to 15% below the measured edge of absorption, by our tests."], "values": {"filled_shells": {"Al 3p": {"electrons_per_atom": 0.7, "centre_eV": -3.96, "lower_mark_eV": -5.6, "upper_mark_eV": -2.0}, "Ti 3d": {"electrons_per_atom": 1.9, "centre_eV": -3.2, "lower_mark_eV": -5.0, "upper_mark_eV": -1.2}, "Ta 5d": {"electrons_per_atom": 2.3, "centre_eV": -3.87, "lower_mark_eV": -6.1, "upper_mark_eV": -1.4}, "Si 3p": {"electrons_per_atom": 0.9, "centre_eV": -4.16, "lower_mark_eV": -5.0, "upper_mark_eV": -2.1}, "O 2p": {"electrons_per_atom": 5.1, "centre_eV": -2.42, "lower_mark_eV": -5.0, "upper_mark_eV": -0.6}}, "shares_within_0.3_eV_of_the_valence_band_top_percent": {"O 2p": 95, "Ti 3d": 2, "Ca 3d": 1, "the rest": 2}, "shares_within_0.3_eV_of_the_conduction_band_bottom_percent": {"Ti 3d": 88, "O 2p": 8, "Si 3p": 1, "Ca 3d": 1, "the rest": 2}, "shares_of_the_highest_filled_state_percent": {"O 2p": 96, "Ca 3d": 1, "Si 3p": 1, "the rest": 2}, "shares_of_the_lowest_empty_state_percent": {"Ti 3d": 89, "O 2p": 7, "Ca 3d": 1, "the rest": 3}}, "structure": {"cell": {"a": 6.573, "b": 7.039, "c": 21.96, "alpha": 86.77, "beta": 81.6, "gamma": 66.21}, "sites": [["Ca", "2i", 0.0638, 0.2309, 0.8685], ["Ca", "2i", 0.1376, 0.7539, 0.732], ["Ca", "2i", 0.2658, 0.25, 0.4681], ["Ca", "2i", 0.3325, 0.7454, 0.3318], ["Ca", "2i", 0.4754, 0.2307, 0.068], ["Al", "1a", 0, 0, 0], ["Ti", "2i", 0.2009, 0.0015, 0.6], ["Ti", "2i", 0.2006, 0.5015, 0.6002], ["Ti", "2i", 0.398, 0.4944, 0.1988], ["Ti", "2i", 0.398, 0.9939, 0.2006], ["Ta", "1c", 0, 0.5, 0], ["Si", "2i", 0.0672, 0.7547, 0.8727], ["Si", "2i", 0.1381, 0.2515, 0.7278], ["Si", "2i", 0.2636, 0.7497, 0.4724], ["Si", "2i", 0.3342, 0.2483, 0.3274], ["Si", "2i", 0.455, 0.7544, 0.072], ["O", "2i", 0.0131, 0.2442, 0.9725], ["O", "2i", 0.0546, 0.3834, 0.0857], ["O", "2i", 0.0571, 0.1193, 0.6849], ["O", "2i", 0.0698, 0.592, 0.2248], ["O", "2i", 0.0962, 0.0832, 0.1732], ["O", "2i", 0.1011, 0.9091, 0.4258], ["O", "2i", 0.1265, 0.4091, 0.3741], ["O", "2i", 0.1446, 0.883, 0.9171], ["O", "2i", 0.1412, 0.6173, 0.5151], ["O", "2i", 0.1876, 0.7512, 0.6282], ["O", "2i", 0.2153, 0.2507, 0.572], ["O", "2i", 0.2594, 0.3855, 0.6855], ["O", "2i", 0.2527, 0.1154, 0.2849], ["O", "2i", 0.2746, 0.5964, 0.8257], ["O", "2i", 0.294, 0.9146, 0.0265], ["O", "2i", 0.3017, 0.0877, 0.7735], ["O", "2i", 0.3327, 0.4049, 0.975], ["O", "2i", 0.3439, 0.8834, 0.5149], ["O", "2i", 0.3419, 0.6144, 0.1145], ["O", "2i", 0.3863, 0.7471, 0.2279], ["O", "2i", 0.4089, 0.2479, 0.1716], ["O", "2i", 0.4555, 0.3815, 0.2847], ["O", "2i", 0.4563, 0.1196, 0.8849], ["O", "2i", 0.4717, 0.5888, 0.4259], ["O", "2i", 0.4973, 0.0887, 0.3738]], "relaxed_in": "r²SCAN", "starting_structure": "a calculated one from the Materials Project"}, "ground_state": {"method": "r²SCAN", "program": "our DFT code", "energy_above_hull_meV_per_atom": 1, "magnetic_order": "none"}, "run_times": {"this_property": ["Our DFT code, r²SCAN single point with density of states, 2 runs (80 atoms, 60 k-points, 270-point k-mesh for the density of states): 11 min each on 16 vCPUs (AMD EPYC).", "Of these, the runs added for the analysis of the shells (methods run: r²SCAN) used 3.0 vCPU-hours.", "Of these, the runs added for the analysis of the band edges (methods run: r²SCAN) used 2.9 vCPU-hours.", "A calculation may also rest on runs that weren't added for it."]}}